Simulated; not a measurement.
{"formula": "ZnMnCr2F8", "space_group": "C2/m", "property": "lattice thermal conductivity", "of": {"temperature_K": 600}, "method": {"name": "the phonons' Boltzmann equation with three-phonon, four-phonon and isotope scattering but none by spins, and wave-like tunnelling between branches, on forces from r²SCAN+U", "program": "The DFT code, phono3py 4.13 and FourPhonon 1.3, with our own scripts for the force constants", "known_error": "In our tests near 300 K, some in PBEsol, crystals that were too anharmonic for this method or had imaginary modes came out at 0.3 to 4 times the measured value."}, "notes": ["The crystal is taken as perfectly ordered, and any mixing of its elements on one kind of site, as in a solid solution, would usually lower the conductivity, and greatly if their masses differ widely.", "The forces are those of the ferrimagnetic state that was calculated, at 0 K. Heat that the spins carry is left out, and so is their scattering of phonons. That scattering would lower the lattice's part, above all where the spins are disordered. In our test at 300 K, MnF₂, MnO and MnTe, and NiO and Fe₂O₃ with a U, came out at 0.7 to 1.4 times their measured conductivities, but Cr₂O₃ at 3.4 times.", "An element's sites are numbered in the order in which the structure lists them.", "Wavevectors q are in the reciprocal axes of the conventional cell.", "The remaining notes are on the crystal's structure and ground state.", "In our tests on five chlorides and bromides, the gap in r²SCAN with a U was up to 1.5 eV too narrow. We have tested no fluoride, whose gap may be several eV too narrow.", "r²SCAN+U can choose the wrong magnetic order, or give one to a crystal that really has none."], "caution": "Some of these results are doubtful; see the notes after them.", "values": {"conductivity_W_per_m_K": null}, "structure": {"cell": {"a": 6.852, "b": 6.616, "c": 6.707, "beta": 94.84}, "sites": [["Zn", "2a", 0, 0, 0], ["Mn", "2c", 0, 0, 0.5], ["Cr", "4i", 0.4958, 0, 0.2455], ["F", "4i", 0.2893, 0, 0.0203], ["F", "4i", 0.3018, 0, 0.5256], ["F", "8j", 0.0004, 0.1976, 0.2418]], "relaxed_in": "r²SCAN+U (U = 1.7 eV on Mn and 1 eV on Cr)", "starting_structure": "a calculated one from the Alexandria database"}, "ground_state": {"method": "r²SCAN+U", "program": "dft", "energy_above_hull_meV_per_atom": 45, "magnetic_order": "ferrimagnetic", "kind_of_order_is_decided_in_this_method": false}, "notes_on_the_results": {"notes": ["The conductivity isn't settled, since in displacements as large as thermal motion's at 600 K the cubic forces are 31.0% of the harmonic ones, and we trust force constants of the lattice at rest only up to 30%. The fitted force constants give no imaginary phonon.", "Its phonons' widths are on average 9.3% of their frequencies, where we trust this perturbation theory only up to 8%. The solution itself came to 2.32 W/(m K), as a mean over directions. That and the figures below may be far off, and count as no values. In our tests, crystals that were too anharmonic mostly came out at 0.4 to 0.9 times their measured conductivities, but CuI at 4 times. The force constants were fitted to the forces in 118 randomly displaced supercells, with Born charges found by perturbation theory with PBEsol+U, on the crystal as relaxed in that, with a U of 2.8 eV on Cr and 3.9 eV on Mn.", "By direction, the solution came to 2.09 W/(m K) along a, 2.40 along b and 2.35 along c, and its principal values are 1.62, 2.40 and 2.92. The lowest lies 37° from a.", "The heat capacity is 3.16 MJ/(m³ K). In displacements as large as classical thermal motion's, the cubic forces are 31% of the harmonic ones. The strongest bonds set that figure, which says little of a loosely held atom. Over all the modes, most of which carry little heat, the phonons' widths are on average 9.3% of their frequencies. Four-phonon collisions make 23% of the scattering of those that carry the heat.", "Half of the heat is carried by phonons below 71 cm⁻¹, and nine tenths below 252, in a spectrum that reaches 579. Half is carried by free paths of over 4.1 nm, in modes that hold 2.2% of the heat capacity. Half is carried by phonons that are faster than 2.6 km/s, and half by those that live longer than 1.4 ps. These medians follow whichever modes still carry the heat, so more scattering can raise them.", "By frequency, in steps of 50 cm⁻¹ from zero, the shares of the heat are 30, 37, 13, 7, 3, 2, 2 and 2%, with 5% above 400. By branch, counted from the lowest at each wavevector, the first 6 carry 27, 24, 9, 6, 3 and 3%, and the other 30 together 28%.", "These are the 8 modes with the largest shares of the heat on this mesh of 686 wavevectors, each with its number of equivalent wavevectors, its frequency, speed and lifetime, and their joint share: branch 2 at q = (0, 0, 1/7), ×2, 20 cm⁻¹, 3.1 km/s, 18 ps, 1.6%; branch 3 at q = (0, 0, 1/7), ×2, 42 cm⁻¹, 5.8 km/s, 4.5 ps, 1.4%; branch 2 at q = (0, 1/7, 1/7), ×4, 33 cm⁻¹, 3.3 km/s, 8.2 ps, 1.4%; branch 2 at q = (1/7, 0, 0), ×2, 19 cm⁻¹, 2.7 km/s, 20 ps, 1.3%; branch 1 at q = (0, 1/7, 1/7), ×4, 23 cm⁻¹, 2.7 km/s, 11 ps, 1.2%; branch 1 at q = (1/7, 1/7, 0), ×4, 24 cm⁻¹, 2.7 km/s, 9.7 ps, 1.1%; branch 3 at q = (1/7, 1/7, 0), ×4, 52 cm⁻¹, 5.2 km/s, 2.4 ps, 1.0%; branch 2 at q = (1/7, 1/7, 0), ×4, 41 cm⁻¹, 4.3 km/s, 3.6 ps, 1.0%. The modes nearest Γ also stand for the longer waves that the mesh misses, so their shares, and those of the lowest frequencies, depend on the mesh. The four-phonon rates are sampled at random, so the lifetime and share of a mode that is scattered mostly that way can be far off.", "It would be 24% higher without four-phonon scattering, the same with one isotope of each element, and the same by relaxation times, which treat every collision as resisting the flow. Tunnelling between modes gives 30% of it, or 0.70 W/(m K), which is left out of the shares of the heat above. Our own correction for the longest sound waves, which phono3py's mesh samples poorly, gives 6% of the conductivity. In grains of 100 nm, whose walls scatter every phonon, it is 2.17 W/(m K), or 94% as much. That includes 0.70 W/(m K) of tunnelling, which was calculated again with the walls' scattering added to the modes' widths. Of the heat in those grains, tunnelling aside, half is carried below 77 cm⁻¹ and nine tenths below 268, and the lowest three branches carry 56%. With tunnelling, the conductivity within such a grain is 1.95 W/(m K) along a, 2.27 along b and 2.19 along c. Tunnelling isn't calculated again for the mean values without four-phonon scattering and with one isotope of each element, but is held at 0.70 W/(m K).", "By the fitted force constants, the lowest optical mode at Γ is 52 cm⁻¹, with 100% of its kinetic energy on F (49% on F3 and 26% on F1); and the lowest mode of the waves that double the cell, at the zone-boundary point q = (1, 0, 0), is 56 cm⁻¹, moving the atoms mostly along b, with 52% of its kinetic energy on F (18% on F1 and 18% on F3), 35% on Mn and 11% on Zn. A mode can be low because its atoms are heavy, so these shares needn't show which atom is held most loosely.", "At 600 K its phonons are strongly damped. Heat then also shifts their frequencies, which is left out, and can change the value by a third or more.", "A separate calculation of its harmonic spectrum, by frozen waves, found no imaginary mode at its own wavevectors.", "The remaining notes are on the crystal's structure and ground state.", "The magnetic order is undecided, since the lowest states are too close to rank with confidence.", "The gap depends on the order: in r²SCAN+U and on the same k-points, another state, with opposed spins and no net moment, has a gap that is 0.06 eV wider."]}, "run_times": {"this_property": ["Drawing of randomly displaced supercells: 1 s on 4 vCPUs (AMD EPYC).", "r²SCAN+U single point, 122 runs (spin-polarised): from 10 s (36 atoms, 12 k-points) to 86 s (60 atoms, 3×3×3 k-mesh) on 16 vCPUs (AMD EPYC), summing to 48 min.", "PBEsol+U single point, 5 runs (12 atoms, spin-polarised): from 7 s (32 k-points, light settings) to 24 s (256 k-points) on 4 vCPUs (AMD EPYC), summing to 62 s.", "PBEsol+U search for the lowest filling of the orbitals, 2 runs (12 atoms, 18 k-points, spin-polarised, light settings): 5 to 6 s each on 4 vCPUs (AMD EPYC).", "PBEsol+U relaxation (12 atoms, 64 k-points, spin-polarised, 5 steps): 11 s on 16 vCPUs (AMD EPYC).", "PBEsol+U single point with band energies, 2 runs (12 atoms, 256 k-points, spin-polarised): 10 s (bands at 20 k-points) and 14 s (bands at 122 k-points) on 16 vCPUs (AMD EPYC).", "PBEsol+U DFPT permittivity and Born charges with their ground state (12 atoms, 96 k-points, further k-points of its own for the field's response, spin-polarised): 28 s on 16 vCPUs (AMD EPYC).", "phono3py and FourPhonon, phonon Boltzmann transport with three-phonon scattering and randomly sampled four-phonon processes, after a fit of force constants to given forces (12 atoms, 686 three-phonon q-points): 11 min on 16 vCPUs (AMD EPYC).", "Together these used 16 vCPU-hours."]}}